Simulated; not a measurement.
{"formula": "Sr4CuZnW2O12", "space_group": "P4/m", "property": "magnetic ground state among collinear orders", "method": {"name": "r²SCAN", "program": "dft", "known_error": "On insulators without a U in our tests, it told rightly whether a magnet has a net moment or is an antiferromagnet in 124 of 135, missed measured ordered moments by 0.4 μB on average, and gave an order to 9 of 22 that really have none. Its competing phases and elements may have used one too. Put on one zero, their energies agreed within 0.13 meV per atom in nine of ten, but about one magnetic run in fifty ended in another state."}, "notes": ["The moments are spins alone, and a site's is that within a sphere whose radius is about 0.4 of its atom's shortest bond.", "A label such as O3 counts that element's sites, in the structure's order.", "The values with spin–orbit coupling rest on a further run, with no atom moved and the spins started along c. All the others leave it out."], "caution": "Some of these results are doubtful; see the notes after them.", "structure": {"cell": {"a": 5.481, "c": 8.268}, "sites": [["Sr", "4i", 0, 0.5, 0.2506], ["Cu", "1a", 0, 0, 0], ["Zn", "1d", 0.5, 0.5, 0.5], ["W", "1b", 0, 0, 0.5], ["W", "1c", 0.5, 0.5, 0], ["O", "2g", 0, 0, 0.2688], ["O", "2h", 0.5, 0.5, 0.2331], ["O", "4j", 0.2165, 0.2948, 0], ["O", "4k", 0.1939, 0.7093, 0.5]], "relaxed_in": "r²SCAN", "starting_structure": "a calculated one from the Materials Project"}, "values": {"magnetic_order": "antiferromagnetic", "kind_of_order_is_decided_in_this_method": true, "net_moment_μB_per_formula_unit": 0.0, "site_moments_μB": {"Cu": [0.71, -0.71], "O3": [0.06, -0.06]}, "with_spin_orbit": {"sizes_of_spin_moments_μB": {"Cu": 0.71}}, "without_it_on_the_same_k_points": {"sizes_of_spin_moments_μB": {"Cu": 0.71}}, "list_of_orders": [{"order": "the ground state's order (spins opposed in all of the Cu–Cu pairs at 5.48 Å and all at 8.27 Å)", "energy_meV_per_magnetic_atom": -0.6}, {"order": "spins opposed in all of the Cu–Cu pairs at 5.48 Å and none at 8.27 Å", "energy_meV_per_magnetic_atom": -0.3}, {"order": "parallel spins", "energy_meV_per_magnetic_atom": 0}, {"order": "spins opposed in none of the Cu–Cu pairs at 5.48 Å and all at 8.27 Å", "energy_meV_per_magnetic_atom": 3.3}]}, "ground_state": {"method": "r²SCAN", "program": "dft", "energy_above_hull_meV_per_atom": 16}, "notes_on_the_results": {"notes": ["By their coarse meshes of k-points, the list's energies can be several meV off.", "Spins are opposed in all of the Cu–Cu pairs at 5.48 Å and in none at 7.75 Å. The spins form alternating (111) layers, 3.5 Å apart.", "This is the lowest state found from nine collinear starts. The list's distances and energies, per Cu, are from rougher runs with fewer k-points, on the structure relaxed from parallel spins. With the full k-points, and relaxed only where that promised a gain, this state lies 1.9 meV per Cu below parallel spins. Relaxing this order promised next to no gain, so its structure is the one to which the parallel start relaxed. The list leaves out the state without moments, which lies at +322. In the list, the states at 0 and +3.3 are metals.", "Without a U, the gap in r²SCAN of a compound with moments on an open d shell can be several times too narrow."]}}